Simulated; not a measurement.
{"reaction": "[LiI]2 → 2 LiI", "what": "Splitting the dimer of lithium iodide, in the gas", "about": "Each species is calculated as one uncharged molecule in vacuum, in its lowest form found, whatever its form in a real solid, liquid or vapour. Molecules are chosen to fill series, and some have never been made.", "series": ["Splitting the dimer of MI, in the gas", "Splitting the dimer of LiZ, in the gas"], "method": {"program": "The DFT code, in Gaussian basis sets, with all electrons and scalar relativity (X2C).", "structures": "Shapes, conformers and spins were searched with the learned potential OrbMol-v2. The lowest few of each spin were then relaxed in PBE0-D3(BJ), which also gave the harmonic vibrations. That used x2c-TZVPPall on C and H, and the energies' basis on other atoms.", "energies": "Single points on those structures, each with a search for lower electronic states, in x2c-TZVPPall (quadruple zeta from K on) with added diffuse functions, and with no counterpoise correction. Open shells are unrestricted, and so is a singlet where that lowers it. Each species has the spin that is lowest in ωB97M-V, which is the main method. ωB97M(2) is a double hybrid.", "CCSD(T)": "On restricted Hartree–Fock orbitals, in x2c-TZVPPall, plus MP2's change on going to x2c-QZVPPall with added diffuse functions. Hf to Hg instead have cc-pwCVTZ-PP and cc-pwCVQZ-PP, with core potentials. The valence is correlated, with any shells just under it, and the rest is frozen. It isn't extrapolated to a complete basis.", "thermal_terms": "An ideal gas at 1 bar, of rigid rotors with PBE0-D3(BJ)'s unscaled harmonic vibrations. The entropy of modes under about 100 cm⁻¹ is damped by Grimme's formula. Only one conformer counts, so entropies and free energies of floppy molecules are rough. All the methods share these terms, and the spin–orbit shift.", "charges_and_bond_orders": "Intrinsic charges and spin populations come from the DFT code's own form of intrinsic atomic orbitals, and bond orders are Wiberg–Mayer indices in similar orbitals.", "spin_orbit_coupling": "Its shift is that of self-consistent two-component PBE0, in a triple-zeta basis with spin–orbit core potentials on heavy atoms. A light degenerate radical has its first-order lowering instead, and a free F, Cl or Br atom has its hydride's shift plus that lowering (an atom's from the DFT code's built-in PBE atom)."}, "check_against_measurements": "On 20 measured enthalpies of splitting dimers (halides of Li, Na, K, Al, Ga, In, Sn and Fe, and Al2Me6), ωB97M-V is off by a mean of 5 kJ/mol (3.1%), and passes the marks that were set beforehand. Its changes between like molecules are 14% off, and 28 of the 28 clear ones have the right sign. The other methods' mean errors are PBE0-D3(BJ) 3.7%, r²SCAN-D4 3.7%, ωB97M(2) 2.9%, CCSD(T) 1.5% on 12. CCSD(T)'s leaves out 2 cases with a free Cu atom or opposed spins, withheld by a rule made after this check showed that such values can be far off.", "check_of_the_search": "Of 139 random reactions that were searched again, with 2.5 times the effort and other random starts, 0 of 263 species and 2 of 32 saddles came out over 4 kJ/mol lower. The largest fall in a barrier was 41 kJ/mol (13%). The reaction enthalpies moved by a mean of 0.1 kJ/mol (0.04%). That leaves out 1 whose repeat hadn't ended.", "products_less_reactants": {"enthalpy_at_298_K_kJ_per_mol": {"ωB97M-V": 184.9, "PBE0-D3(BJ)": 191.7, "r²SCAN-D4": 183.0, "ωB97M(2)": 185.1, "CCSD(T)": 187.9}, "agreement": "The 5 values agree on its sign. They span 9 kJ/mol, or 5% of ωB97M-V's.", "its_parts_kJ_per_mol": {"ωB97M-V electronic energy": 188.2, "spin–orbit shift": -0.4, "PBE0-D3(BJ) zero-point energy": -4.1, "heating to 298 K": 1.2}, "PBE0-D3(BJ)_entropy_at_298_K_J_per_mol_K": 132, "ωB97M-V_Gibbs_energy_at_1_bar_kJ_per_mol": {"298 K": 146, "500 K": 119, "700 K": 92}, "D3(BJ)_dispersion's_part_of_PBE0's_value_kJ_per_mol": 8.9}, "ceilings_on_the_rate": {"method": "A rough ceiling, as no path was searched: the equilibrium constant, times the rate at which the two products would rejoin if every collision of hard spheres 5 Å across did so, and at most kT/h. A barrier to rejoining, a change of spin or the need to line up makes the real rate lower, perhaps by powers of ten. It's the forward rate alone, in the high-pressure limit, so a small molecule at a reactor's pressure can be far slower, and a surface far faster. The rates aren't checked against measurements, and an error of 10 kJ/mol changes one 8-fold at 300 °C. The methods share their entropies, whose error can be tenfold too, and isn't in the spread.", "200 °C": {"log10_of_the_rate_per_s": {"ωB97M-V": -4.1, "PBE0-D3(BJ)": -4.9, "r²SCAN-D4": -3.9, "ωB97M(2)": -4.1, "CCSD(T)": -4.5}, "spread_across_methods_in_powers_of_ten": 1.0, "in_ωB97M-V": {"set_by": "the products' parting", "ΔH_kJ_per_mol": 184, "log10_of_the_prefactor_of_exp(−ΔH/RT)_per_s": 16.1}}, "300 °C": {"log10_of_the_rate_per_s": {"ωB97M-V": -0.6, "PBE0-D3(BJ)": -1.2, "r²SCAN-D4": -0.4, "ωB97M(2)": -0.6, "CCSD(T)": -0.9}, "spread_across_methods_in_powers_of_ten": 0.8, "in_ωB97M-V": {"set_by": "the products' parting", "ΔH_kJ_per_mol": 183, "log10_of_the_prefactor_of_exp(−ΔH/RT)_per_s": 16.1}}, "400 °C": {"log10_of_the_rate_per_s": {"ωB97M-V": 1.9, "PBE0-D3(BJ)": 1.3, "r²SCAN-D4": 2.0, "ωB97M(2)": 1.8, "CCSD(T)": 1.6}, "spread_across_methods_in_powers_of_ten": 0.7, "in_ωB97M-V": {"set_by": "the products' parting", "ΔH_kJ_per_mol": 182, "log10_of_the_prefactor_of_exp(−ΔH/RT)_per_s": 16.0}}}, "species": [{"species": "[LiI]2", "name": "lithium iodide dimer", "formula": "I2Li2", "spin": "singlet", "starts_relaxed": {"by the learned potential": 40, "by DFT, until clearly higher": 3}, "in_PBE0-D3(BJ)": {"bonds_to_the_centre": [{"ligand": "I", "count": 2, "binds": "bridging", "distances_Å": {"Li–I": [2.573, 2.573]}, "sum_of_those_bonds'_orders": 0.5, "ligand's_intrinsic_charge_e": -0.75}], "angles_degrees": {"I–Li–I": [114]}, "distance_between_the_centres_Å": 2.799, "bond_order_between_the_centres": 0.0, "centre's_charge_e": {"intrinsic": 0.75, "Bader": 0.9}, "dipole_moment_D": 0.0, "highest_filled_level_eV": -7.09, "orbital_gap_eV": 6.06, "zero_point_energy_kJ_per_mol": 10.1, "entropy_at_298_K_J_per_mol_K": 332, "strongest_harmonic_infrared_bands_[cm⁻¹,km/mol]": [[124, 57], [284, 128], [438, 211]], "atoms_Å": "Li 0.000 0.000 0.000; I -0.026 -2.551 -0.331; Li 2.333 -1.537 -0.173; I 2.360 1.014 0.157"}}, {"species": "LiI", "name": "lithium iodide", "formula": "ILi", "spin": "singlet", "starts_relaxed": {"by the learned potential": 8, "by DFT, until clearly higher": 1}, "in_PBE0-D3(BJ)": {"bonds_to_the_centre": [{"ligand": "I", "count": 1, "distances_Å": {"Li–I": 2.391}, "bond_order": 0.41, "relaxed_force_constant_N_per_m": 97, "ligand's_intrinsic_charge_e": -0.82}], "centre's_charge_e": {"intrinsic": 0.82, "Bader": 0.91}, "dipole_moment_D": 7.27, "highest_filled_level_eV": -6.36, "orbital_gap_eV": 4.84, "zero_point_energy_kJ_per_mol": 3.0, "entropy_at_298_K_J_per_mol_K": 232, "strongest_harmonic_infrared_bands_[cm⁻¹,km/mol]": [[501, 103]], "atoms_Å": "Li 0.000 0.000 0.000; I 0.043 0.839 2.239"}}], "notes_on_the_results": {"remarks": ["The dimer is bridged by 2 I."]}, "run_times": ["search over shapes, conformers and spins, with the learned potential OrbMol-v2, 2 runs (2 to 4 atoms): 9 to 26 s each on 4 vCPUs (AMD EPYC).", "PBE0-D3(BJ) relaxations and vibrations, in the DFT code, 2 runs (2 to 4 atoms): 22 to 198 s each on 4 vCPUs (AMD EPYC).", "single points in four functionals, with PBE0's charges and bond orders, in the DFT code, 2 runs (2 to 4 atoms): 37 to 73 s each on 4 vCPUs (AMD EPYC).", "PBE0 single points without and with spin–orbit coupling, in the DFT code, 2 runs (2 to 4 atoms): 7 to 8 s each on 4 vCPUs (AMD EPYC).", "CCSD(T) in a triple-zeta basis, and MP2 in a quadruple-zeta one, in the DFT code (4 atoms): 27 s on 8 vCPUs (Intel Xeon).", "CCSD(T) in a triple-zeta basis, and MP2 in a quadruple-zeta one, in the DFT code (2 atoms): 9 s on 4 vCPUs (AMD EPYC)."]}